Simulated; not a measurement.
{"formula": "Na2MgUSe4", "space_group": "P2/m", "property": "magnetic ground state among collinear orders", "method": {"name": "r²SCAN+rVV10", "program": "dft", "known_error": "On compounds of Ce, Yb and the actinides in our tests, it told rightly whether a magnet has a net moment or is an antiferromagnet in 29 of 41, and gave moments to 30 of 43 that have no magnetic order. Its competing phases and elements may have used any of our builds. Put on one zero, their energies agreed within 0.13 meV per atom in nine of ten, but about one magnetic run in fifty ended in another state."}, "notes": ["The moments are spins alone, and a site's is that within a sphere whose radius is about 0.4 of its atom's shortest bond.", "A label such as Se1 counts that element's sites, in the structure's order.", "A partly filled 5f shell has several states in r²SCAN, and a calculation can end in one that is up to 0.1 eV per atom above the lowest, with another gap and another ranking of the magnetic orders.", "The moments on uranium are the spins alone, without the orbital moment, which opposes the spin and is usually as large or larger. The real moments on uranium, and their order, may be quite different, or they may vanish.", "r²SCAN puts the filled 5f levels of uranium too high and the empty ones too low, so the real gap may be much wider than r²SCAN's."], "caution": "Some of these results are doubtful; see the notes after them.", "values": {"magnetic_order": "ferromagnetic", "kind_of_order_is_decided_in_this_method": false, "net_moment_μB_per_formula_unit": 2.0, "magnetisation_T": 0.12, "site_moments_μB": {"U": 1.99, "Se1": -0.05, "Se2": -0.04}, "list_of_orders": [{"order": "spins opposed in all of the U–U pairs at 4.11 Å, all at 6.90 Å and none at 7.24 Å", "energy_meV_per_magnetic_atom": -6.4}, {"order": "spins opposed in all of the U–U pairs at 4.11 Å, all at 6.90 Å and all at 7.24 Å", "energy_meV_per_magnetic_atom": -1.9}, {"order": "parallel spins", "energy_meV_per_magnetic_atom": 0}, {"order": "spins opposed in none of the U–U pairs at 4.11 Å, none at 6.90 Å and all at 7.24 Å", "energy_meV_per_magnetic_atom": 0.2}]}, "structure": {"cell": {"a": 6.901, "b": 4.113, "c": 7.242, "beta": 108.83}, "sites": [["Na", "1a", 0, 0, 0], ["Na", "1e", 0.5, 0.5, 0], ["Mg", "1f", 0, 0.5, 0.5], ["U", "1g", 0.5, 0, 0.5], ["Se", "2m", 0.2379, 0, 0.7228], ["Se", "2n", 0.2503, 0.5, 0.2662]], "relaxed_in": "r²SCAN+rVV10", "starting_structure": "a calculated one from the Alexandria database"}, "ground_state": {"method": "r²SCAN+rVV10", "program": "dft", "energy_above_hull_meV_per_atom": 16}, "notes_on_the_results": {"notes": ["By their coarse meshes of k-points, the list's energies can be several meV off.", "The magnetic order is undecided, since the states that were compared may fill their orbitals differently. The values are for the one that ends lowest.", "This is the lowest state found from nine collinear starts. The list's distances and energies, per U, are from rougher runs with fewer k-points, on the structure relaxed from parallel spins. With the two compared states relaxed and with the full k-points, the best other state lies 16.8 meV per U higher. The list leaves out further states, from +5.7 up. In the list, the state at +0.2 is a metal.", "The list has an opposed order 6.4 meV per U below parallel spins, and no final run has, so they probably reached different fillings of the orbitals. So the order is in doubt, and the final runs' difference needn't be a coupling of the spins.", "Its bands and formation energy have no values with spin–orbit coupling, since the further runs for that didn't find the crystal's gap again, even without the coupling.", "The sizes of their spin moments in μB with the coupling, and in brackets without it, are: U 1.87 (2.01), net 1.90 (2.00) per formula unit."]}}